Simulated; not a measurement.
{"formula": "FeCuSb2", "space_group": "P-3m1", "property": "magnetic moments under pressure", "method": {"name": "r²SCAN, from cells of slightly less and more volume with the shape and atoms relaxed, at 0 K", "program": "dft", "known_error": "In our tests of r²SCAN on three strongly magnetic metals, the net moment's fall with pressure was within 12% of the measured one in two of them, but three times too small in YFe₂, and in 29 crystals whose d ln m/d ln V was 1 or more, another meta-GGA found no magnetic order in half, and typically differed by a factor of two in the rest."}, "notes": ["The values leave out spin–orbit coupling.", "The remaining notes are on the crystal's structure and ground state.", "r²SCAN puts the magnetic metals Cr, Fe and Co too low in energy beside many of their compounds, so one that has been made can seem unstable, most of all where that element is among its competing phases.", "r²SCAN can give a metal moments that are too large, or that the real one lacks, and can choose the wrong order."], "caution": "The crystal's structure or ground state is in some doubt; see the notes after the results.", "structure": {"cell": {"a": 4.151, "c": 5.18}, "sites": [["Fe", "1a", 0, 0, 0], ["Cu", "1b", 0, 0, 0.5], ["Sb", "2d", "1/3", "2/3", 0.2342]], "relaxed_in": "r²SCAN", "starting_structure": "a calculated one from the Alexandria database"}, "values": {"log_moment_slope_with_log_volume": 1.12, "hydrostatic_bulk_modulus_GPa": 81.9}, "ground_state": {"method": "r²SCAN", "program": "dft", "energy_above_hull_meV_per_atom": 90, "magnetic_order": "antiferromagnetic"}, "notes_on_the_results": {"notes": ["With 2% less and more volume (steps of 0.02 in ln V), and the shape and atoms relaxed, in the same magnetic order, the pressure changes by +1.72 and −1.56 GPa, which is a bulk modulus of 81.9 GPa. Each 1% of volume changes a by 0.34% and c by 0.32%.", "The integral of the spin density's size, which is 0.76 μB per atom, changes by −2.28% when squeezed and by +2.20% when stretched, so d ln m/d ln V is 1.12.", "The remaining notes are on the crystal's structure and ground state.", "In its magnetic order, a distortion strains the crystal by up to 0.7% and shifts atoms by up to 0.02 Å, which is averaged out in the structure that is given."]}, "run_times": {"this_property": ["r²SCAN relaxation in a fixed cell, 9 runs (8 atoms, 576 k-points, spin-polarised): from 30 s (2 steps) to 67 s (3 steps) on 16 vCPUs (Intel Xeon), summing to 7.0 min."]}}